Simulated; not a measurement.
{"formula": "Au5Al2Sn2", "space_group": "P-1", "property": "optical response and colour of a metal", "method": {"name": "r²SCAN", "program": "dft", "known_error": "In our tests on 21 metals, its reflectance near 633 nm missed the measured one by 4 percentage points in the median, but by 19 to 28 in copper, TiN and AuAl₂, and in an earlier test by 38 in VN."}, "notes": ["The spectrum is that of independent particles, without local fields or spin–orbit coupling. The free electrons' damping isn't calculated, but taken as 0.1 eV. The transitions between bands are smeared by 0.1 eV, and their lifetimes, which would smooth peaks and dips, are left out.", "A reflectance is a flat surface's at normal incidence, and the colour is that of its mirror reflection in daylight. They and ε are means over polarisations. The film is free-standing and has that mean ε, and the sunlight is AM1.5G. The sphere is far smaller than the wavelength, and a value for a range is a mean over photon energy.", "r²SCAN puts the filled d bands of Au too high, so any transitions from them begin too low, in a true metal by some tenths of an eV.", "The lowest plasmon is taken as the first energy at which ε₁ rises through zero with an ε₂ under 2, or under 5 if that zero is sharp. The strongest peak of energy loss can lie far higher. Over 8 eV ε₁ often grazes zero, so the plasmon can be many eV wide, and another zero could have counted. Its energy hasn't been tested against measurement."], "values": {"unscreened_plasma_energy_of_free_electrons_eV": 5.4, "least_unscreened_plasma_energy_over_polarisations_eV": 4.79, "polarisation_of_plasmon_and_onset": "in the direction in which the crystal conducts best", "lowest_plasmon_eV": 10.2, "interband_onset_eV": null, "reflectance_percent": {"450 nm": 67, "550 nm": 69, "633 nm": 71, "650 nm": 72}, "permittivity_at_633_nm": {"ε1": -16, "ε2": 21}, "interband_ε2": {"0.5 eV": 96, "0.75 eV": 70, "1 eV": 53, "1.25 eV": 42, "1.5 eV": 34, "2 eV": 20, "3 eV": 10, "5 eV": 4.3}, "plasmonic_quality_−ε1/ε2_at_633_nm": 0.75, "colour_CIELAB": {"L*": 87, "a*": 0, "b*": 2, "C*": 2}, "sunlight_absorbed_by_an_opaque_piece_percent": 27, "daylight_through_a_10_nm_film_percent": 21, "width_of_hyperbolic_range_eV": 0.0, "absorption_of_a_small_sphere_in_water_um2_per_um3": {"400 to 700 nm": 14, "700 to 1350 nm": 3.1}, "mean_interband_ε2_from_800_to_2500_nm": 56}, "structure": {"cell": {"a": 4.359, "b": 6.875, "c": 6.795, "alpha": 77.19, "beta": 77.33, "gamma": 75.13}, "sites": [["Au", "1a", 0, 0, 0], ["Au", "2i", 0.1428, 0.4686, 0.2989], ["Au", "2i", 0.4161, 0.0362, 0.2949], ["Al", "2i", 0.0292, 0.1705, 0.6024], ["Sn", "2i", 0.3736, 0.32, 0.9189]], "relaxed_in": "r²SCAN", "starting_structure": "a calculated one from the Alexandria database"}, "ground_state": {"method": "r²SCAN", "program": "dft", "energy_above_hull_meV_per_atom": 79, "magnetic_order": "none"}, "notes_on_the_results": {"notes": ["The free electrons' plasma energy is 5.40 eV (5.9 at 32° from b, 5.5 at 29° from a and 4.8 at 42° from c). The plasmon is given for light polarised in the direction in which the crystal conducts best. With the transitions between bands, the lowest plasmon lies at 10.20 eV, where that polarisation's ε₁ rises through zero and ε₂, with the free electrons' part, is 1.8.", "For light polarised in the direction in which the crystal conducts best, the ε₂ of the transitions between bands is already over 1 at 0.3 eV, the lowest energy that is looked at, so no onset is given. A clear window, in which it stays under 1 just above the plasmon, is looked for only where the plasmon lies under 5 eV.", "At 633 nm, depending on the polarisation, the reflectance runs from 66 to 75%, a contrast of 10 points by the unrounded values.", "The absorption of a small sphere of it in water has no strong, clear peak between 0.5 and 5 eV, but rises to 120 μm² per μm³ by 5 eV. The sphere's plasmon needs ε₁ near −3.5 and a small ε₂."]}, "run_times": {"this_property": ["r²SCAN single point with independent-particle optics (9 atoms, 336 k-points, 168-point k-mesh for the optics, 122 bands, k·p interpolation between the k-points): 74 s on 16 vCPUs (AMD EPYC)."]}}